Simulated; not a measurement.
{"formula": "Cs3Fe2F9", "space_group": "P6_3/mmc", "property": "magnetic ordering temperature, exchange couplings and magnons", "method": {"name": "r²SCAN+U (U = 2.5 eV on Fe) fit to collinear orders' energies, with a classical Monte Carlo", "program": "The DFT code and UppASD 6.0.2", "known_error": "On oxides and fluorides with a U it was mostly too low, and came within a quarter of the measured ordering temperature for 7 of 9 in our first test but only 1 of 11 in a second, where it gave 0.1 to 2 times the measured one, and it was far too high for a ferromagnetic iodide."}, "notes": ["These values belong to the calculated collinear order, which may well not be the real one, and another order would have others.", "The couplings are from the energies of collinear orders, with the relaxed crystal held. 11 runs were made, in cells of up to 56 atoms. The k-meshes have 12 to 32 points.", "The model leaves out anisotropy, which can hold a collinear order against a small gain.", "The Curie–Weiss temperature is much rougher than an ordering temperature, and can have the wrong sign where couplings compete.", "A coupling's neighbours are the number of such pairs that an atom of its first site has, on average.", "With the same couplings, quantum spins S would have mean-field and Curie–Weiss temperatures (S + 1)/S times as large as these classical ones.", "With a U the couplings and magnons may still be too strong. Classical spins order too low, which can hide that in the temperature.", "The remaining notes are on the crystal's structure and ground state.", "In our tests on five chlorides and bromides, the gap in r²SCAN with a U was up to 1.5 eV too narrow. We have tested no fluoride, whose gap may be several eV too narrow.", "r²SCAN+U can choose the wrong magnetic order, or give one to a crystal that really has none."], "caution": "Some of these results are doubtful; see the notes after them.", "values": {"neel_temperature_K": null, "mean_field_temperature_K": null, "curie_weiss_temperature_K": 9.1, "model_keeps_the_order": false, "magnon_bandwidth_meV": null, "mean_spins_with_what_they_induce_μB": {"Fe": 5.0}, "chief_couplings": [{"pair": "Fe–Fe", "distance_Å": 2.91, "neighbours": 1, "spins": "parallel", "J_meV": 2.58}, {"pair": "Fe–Fe", "distance_Å": 4.46, "neighbours": 1, "spins": "opposed", "J_meV": -0.1}, {"pair": "Fe–Fe", "distance_Å": 6.34, "neighbours": 6, "spins": "parallel", "J_meV": -0.02}]}, "structure": {"cell": {"a": 6.341, "c": 14.754}, "sites": [["Cs", "2c", "1/3", "2/3", 0.25], ["Cs", "4f", "1/3", "2/3", 0.5688], ["Fe", "4e", 0, 0, 0.1513], ["F", "6h", 0.867, 0.734, 0.25], ["F", "12k", 0.151, 0.302, 0.093]], "relaxed_in": "r²SCAN+U (U = 2.5 eV on Fe)", "starting_structure": "a measured one from the Crystallography Open Database"}, "ground_state": {"method": "r²SCAN+U", "program": "dft", "energy_above_hull_meV_per_atom": 0, "magnetic_order": "antiferromagnetic", "kind_of_order_is_decided_in_this_method": false}, "notes_on_the_results": {"notes": ["They are fitted to E = −Σ J e·e over pairs of unit vectors, so a positive J favours parallel spins. There are 5 couplings, out to 7.4 Å, which take in those of longer bonds. Of the couplings, 2 are too small to tell from none, and taken as none. The fit misses the energies by 0.02 meV per spin, where those energies span 2.8 meV per spin. One of the orders lies 0.08 meV per spin below the calculated order.", "All of one atom's couplings add up to: Fe +2.55 meV. In such a sum each counts as positive where it favours this order. In the model, parallel spins lie 0.10 meV per spin above this order, with the structure held.", "Cooled in UppASD, the model ends in a spiral or canted state, 0.10 meV per spin below this order. That gain is 7.4% of the cooled state's energy. In that state the Fe–Fe pairs at 6.34 Å that are parallel in this order have a mean cosine of −0.50.", "In a classical Monte Carlo (UppASD) the cooled state orders at 0.71 K, against 11 K in mean field. Since that state isn't the collinear order that was calculated, neither of its temperatures is given as a value.", "The remaining notes are on the crystal's structure and ground state.", "The magnetic order is undecided, since the lowest states are too close to rank with confidence."]}, "run_times": {"this_property": ["r²SCAN+U single point, 4 runs (28 atoms, 32 k-points, spin-polarised): 46 to 64 s each on 4 vCPUs (AMD EPYC), summing to 3.6 min.", "r²SCAN+U single point, 7 runs (56 atoms, spin-polarised): from 15 s (16 k-points) to 23 s (12 k-points) on 16 vCPUs (AMD EPYC), summing to 2.3 min.", "UppASD, classical Heisenberg Monte Carlo temperature scan with the model's ground state (4 spins and 16 couplings per cell, supercells of some thousands of spins): 31 s on 16 vCPUs (AMD EPYC).", "Together these used 59 vCPU-minutes."]}}